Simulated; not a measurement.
{"formula": "Ba2Mg3Ag2", "space_group": "C2/m", "property": "Bader charges", "method": {"name": "r²SCAN, with Bader's analysis of the density", "program": "our DFT code", "known_error": "In our tests on over 100 crystals, our DFT code's and VASP's mean charges of an element differed by 0.01 e in the median, and by about 0.3 e at most, in perchlorates, where our DFT code's match a calculation with all the electrons."}, "notes": ["Sites are numbered by element in the order of the structure's list, and are given only where an element's atoms differ by 0.05 e or more.", "A Bader charge is not an oxidation state: in a salt it's usually smaller, and in an alloy it also counts how the atoms share the space.", "Our own script averages the atoms' charges, and gives any maximum of the density on a bond between two like atoms of a non-metal or metalloid to those atoms.", "Electrons between the atoms, as in an electride, count as an atom's unless the density has a maximum there."], "caution": "The crystal's structure or ground state is in some doubt; see the notes after the results.", "structure": {"cell": {"a": 12.195, "b": 4.619, "c": 8.512, "beta": 118.73}, "sites": [["Ba", "4i", 0.3634, 0, 0.2296], ["Mg", "2a", 0, 0, 0], ["Mg", "4i", 0.1487, 0, 0.4284], ["Ag", "4i", 0.3663, 0, 0.7896]], "relaxed_in": "r²SCAN", "starting_structure": "a calculated one from the Alexandria database"}, "values": {"mean_charges_e": {"Ba": 1.03, "Mg": 0.81, "Ag": -2.24}, "charges_of_unlike_sites_e": {"Mg1": 0.95, "Mg2": 0.73}, "mean_basin_volumes_Å3": {"Ba": 33.2, "Mg": 17.9, "Ag": 45.0}}, "ground_state": {"method": "r²SCAN", "program": "our DFT code", "energy_above_hull_meV_per_atom": 18, "magnetic_order": "ferromagnetic", "kind_of_order_is_decided_in_this_method": false}, "notes_on_the_results": {"notes": ["The remaining notes are on the crystal's structure and ground state.", "The magnetic order is undecided, since the lowest states are too close to rank with confidence. DFT often gives a metal weak moments that the real one lacks, so this one's may not be real."]}, "run_times": {"this_property": ["Our DFT code, r²SCAN single point with Bader charges, 2 runs (7 atoms, 450 k-points, spin-polarised): 69 to 70 s each on 16 vCPUs (AMD EPYC)."]}}